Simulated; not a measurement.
{"formula": "Ti2RhSi2", "space_group": "P4/mbm", "property": "relaxed structure and formation energy", "method": {"name": "r²SCAN", "program": "dft", "known_error": "On alloys and other crystals with few anions or none in our tests, it missed measured formation enthalpies by 0.05 eV per atom and volumes by 1.5% on average. Its competing phases and elements may have used any of our builds. Put on one zero, their energies agreed within 0.13 meV per atom in nine of ten, but about one magnetic run in fifty ended in another state."}, "notes": ["A learned potential took the relaxation's first steps, and DFT finished it. No distortion of lower symmetry was looked for, except any that an order of spins or orbitals brings, so the crystal may be unstable against one.", "The hull is built from a list of measured and predicted phases of these elements, in the same method. Most of those were relaxed by a learned potential and then loosely by DFT, which in a few left the potential's cell as it was.", "In our tests the cohesive energies of 22 transition metals missed by 0.4 eV per atom on average, and a compound carries its elements' errors in proportion.", "The states at the Fermi level are averaged over about 0.1 eV.", "The formation energy is relative to ω-Ti (lower in r²SCAN than its usual form), fcc Rh and diamond Si.", "Our list of phases has no other structure of this formula, so none was compared."], "values": {"formation_energy_eV_per_atom": -0.932, "energy_above_hull_meV_per_atom": 1, "cohesive_energy_eV_per_atom": 5.76, "band_gap_eV": 0.0, "states_at_fermi_level_per_eV_per_atom": 0.52, "unenhanced_sommerfeld_coefficient_mJ_per_K2_per_mol_of_atoms": 1.22, "density_g_per_cm3": 5.83, "volume_Å3_per_atom": 14.52, "magnetic_order": "none", "dimensions_of_bonding": 3, "is_polar": false, "nearest_neighbours_Å": {"Rh–Si": 2.37, "Ti–Si": 2.59}, "neighbours": {"Ti": "6 Si (2 at 2.59 and 4 at 2.68 Å), 5 Ti (1 at 2.83 and 4 at 3.23 Å) and 4 Rh at 3.00 Å", "Rh": "4 Si at 2.37 Å and 8 Ti at 3.00 Å [cuboctahedron]", "Si": "2 Rh at 2.37 Å, 1 Si at 2.38 Å and 6 Ti (2 at 2.59 and 4 at 2.68 Å)"}, "shortest_distances_of_other_pairs_Å": {"Rh–Rh": 3.89}, "lowest_mixture_of_other_formulas": [{"formula": "TiRhSi", "space_group": "Pnma", "share_of_atoms": 0.6, "formation_energy_eV_per_atom": -1.026, "structure_is_from": "the Materials Project"}, {"formula": "TiSi", "space_group": "Pnma", "share_of_atoms": 0.4, "formation_energy_eV_per_atom": -0.796, "structure_is_from": "the Materials Project"}], "energy_above_that_mixture_meV_per_atom": 1}, "structure": {"cell": {"a": 6.108, "c": 3.892}, "sites": [["Ti", "4g", 0.1637, 0.6637, 0], ["Rh", "2b", 0, 0, 0.5], ["Si", "4h", 0.3621, 0.8621, 0.5]], "relaxed_in": "r²SCAN", "before_relaxation": {"source": "a calculated one from the Alexandria database", "space_group": "P4/mbm", "cell": {"a": 6.148, "c": 3.894}, "sites": [["Ti", "4g", 0.1636, 0.6636, 0], ["Rh", "2b", 0, 0, 0.5], ["Si", "4h", 0.3624, 0.8624, 0.5]]}}, "notes_on_the_results": {"notes": ["The relaxed crystal is itself among the listed phases, one from Alexandria.", "No lower state came from starting with parallel or opposed spins."]}, "run_times": {"relaxation_and_ground_state": ["The learned potential PET-MAD, first guess at the structure, which DFT may not use (10 atoms): 17 s on 4 vCPUs (AMD EPYC).", "r²SCAN single point, 10 runs: from 8 s (10 atoms, 216 k-points, light settings) to 31 s (20 atoms, 108 k-points, spin-polarised, light settings) on 4 vCPUs (AMD EPYC), summing to 2.7 min.", "r²SCAN single point (20 atoms, 108 k-points, spin-polarised, light settings): 13 s on 16 vCPUs (AMD EPYC).", "r²SCAN relaxation (10 atoms, 250 k-points, 5 steps): 15 s on 4 vCPUs (AMD EPYC).", "r²SCAN single point with band energies (10 atoms, 300 k-points, bands at 163 k-points): 6 s on 16 vCPUs (AMD EPYC).", "Together these used 18 vCPU-minutes."]}}